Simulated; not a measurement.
{"series": "Capture at the (-2/-3) level of N_Ge in germanium, alone and with a neighbouring defect", "what_changes": "the neighbour", "about": "These values are gathered from the members' own records, and the series may have further members that aren't given here. A pair of members is compared in the methods that have both. The methods disagree on it if two put it in opposite orders, each by more than any stated margin, and it's otherwise too close to tell if one is within that margin. Signs are counted likewise. A percentage is null where the mean size is within the margin. Agreement between methods doesn't show that they're right.", "quantities": [{"quantity": "the level above the valence band, in eV", "methods_and_checks": ["DFT, in supercells of 120 to 224 sites, with the screened hybrid HSE06, r²SCAN with 1/ε∞ of exact exchange (DD-r²SCAN), the middle-range hybrid HISS and plain r²SCAN. Each has its own band edges and its own curves, along the line between the two charges' minima. A small v is a vacancy. HSE06's levels passed their lab check, missing 55 measured ones, mostly in Si, Ge and GaN, by 0.13 eV on average (10% of the gap), while HISS's and r²SCAN's failed it. HSE06's differences within a host missed by 0.14 eV, nearly their own mean size, its only three in oxides were about 0.4 eV too shallow, and no gate oxide or silicon nitride was checked."], "members": [{"member": "N_Ge–v_Ge", "note": "Its own record has further notes.", "HSE06": 0.63, "DD-r²SCAN": 0.61, "HISS": 0.84}, {"member": "B_Ge–N_Ge", "note": "-2 is never the stable charge. Its own record has further notes. In B_Ge–N_Ge(-3), N has left its site. Its -2 is a form that was reached from a neighbouring charge, 0.16 eV (20% of the gap) under the search's, and other members may have such a form uncounted. It's outside the gap in r²SCAN.", "HSE06": 0.65, "DD-r²SCAN": 0.61, "HISS": 0.85}, {"member": "C_Ge–N_Ge", "note": "-2 is never the stable charge. Its own record has further notes. In C_Ge–N_Ge(-2), N has left its site. In C_Ge–N_Ge(-3), N has left its site. It's outside the gap in r²SCAN.", "HSE06": 0.62, "DD-r²SCAN": 0.6, "HISS": 0.83}]}, {"quantity": "the mean of the two charges' relaxation energies, in eV", "methods_and_checks": ["DFT, in supercells of 120 to 224 sites, with the screened hybrid HSE06, r²SCAN with 1/ε∞ of exact exchange (DD-r²SCAN), the middle-range hybrid HISS and plain r²SCAN. Each has its own band edges and its own curves, along the line between the two charges' minima. A small v is a vacancy. These missed their lab check: 20 in HSE06, mostly in GaN, were too large by 0.17 eV on average (53% of their mean), as an offset and not a factor, though changes within a host were good to 28%."], "members": [{"member": "N_Ge–v_Ge", "note": "Its own record has further notes."}, {"member": "B_Ge–N_Ge", "note": "-2 is never the stable charge. Its own record has further notes. In B_Ge–N_Ge(-3), N has left its site. Its -2 is a form that was reached from a neighbouring charge, 0.16 eV (20% of the gap) under the search's, and other members may have such a form uncounted."}, {"member": "C_Ge–N_Ge", "note": "-2 is never the stable charge. Its own record has further notes. In C_Ge–N_Ge(-2), N has left its site. In C_Ge–N_Ge(-3), N has left its site."}]}, {"quantity": "the classical barrier to capturing an electron, in eV, where the level is in the gap and the curves give one under 2.5", "methods_and_checks": ["DFT, in supercells of 120 to 224 sites, with the screened hybrid HSE06, r²SCAN with 1/ε∞ of exact exchange (DD-r²SCAN), the middle-range hybrid HISS and plain r²SCAN. Each has its own band edges and its own curves, along the line between the two charges' minima. A small v is a vacancy. These missed their lab check: half of 16 in HSE06 were 0.12 to 2.3 eV where the measured activation energy is under 0.09, so a high one doesn't show that the real capture is slow."], "members": [{"member": "N_Ge–v_Ge", "note": "Its own record has further notes.", "HSE06": 0.0, "DD-r²SCAN": 0.0, "HISS": 0.01}, {"member": "B_Ge–N_Ge", "note": "-2 is never the stable charge. Its own record has further notes. In B_Ge–N_Ge(-3), N has left its site. Its -2 is a form that was reached from a neighbouring charge, 0.16 eV (20% of the gap) under the search's, and other members may have such a form uncounted. HSE06's rests on an extended curve.", "HSE06": 0.0, "DD-r²SCAN": 0.0, "HISS": 0.03}, {"member": "C_Ge–N_Ge", "note": "-2 is never the stable charge. Its own record has further notes. In C_Ge–N_Ge(-2), N has left its site. In C_Ge–N_Ge(-3), N has left its site.", "HSE06": 0.01, "DD-r²SCAN": 0.0, "HISS": 0.01}], "agreement": {"margin": 0.03, "all methods": {"on_each_member's_sign": {"agree": 0, "disagree": 0, "too_close_to_tell": 3}, "on_each_pair's_order": {"agree": 0, "disagree": 0, "too_close_to_tell": 3}}, "DD-r²SCAN against HSE06": {"on_each_member's_sign": {"agree": 0, "disagree": 0, "too_close_to_tell": 3}, "on_each_pair's_order": {"agree": 0, "disagree": 0, "too_close_to_tell": 3}, "mean_difference": -0.00333, "mean_absolute_difference_as_percent_of_the_mean_size": null, "mean_absolute_difference_in_changes_between_members_as_percent_of_their_mean_size": null}, "HISS against HSE06": {"on_each_member's_sign": {"agree": 0, "disagree": 0, "too_close_to_tell": 3}, "on_each_pair's_order": {"agree": 0, "disagree": 0, "too_close_to_tell": 3}, "mean_difference": 0.0133, "mean_absolute_difference_as_percent_of_the_mean_size": null, "mean_absolute_difference_in_changes_between_members_as_percent_of_their_mean_size": null}}}, {"quantity": "the classical barrier to capturing a hole, in eV, where the level is in the gap and the curves give one under 2.5", "methods_and_checks": ["DFT, in supercells of 120 to 224 sites, with the screened hybrid HSE06, r²SCAN with 1/ε∞ of exact exchange (DD-r²SCAN), the middle-range hybrid HISS and plain r²SCAN. Each has its own band edges and its own curves, along the line between the two charges' minima. A small v is a vacancy. These missed their lab check: half of 16 in HSE06 were 0.12 to 2.3 eV where the measured activation energy is under 0.09, so a high one doesn't show that the real capture is slow."], "members": [{"member": "N_Ge–v_Ge", "note": "Its own record has further notes. HSE06's is not found, as the level stops moving."}, {"member": "B_Ge–N_Ge", "note": "-2 is never the stable charge. Its own record has further notes. In B_Ge–N_Ge(-3), N has left its site. Its -2 is a form that was reached from a neighbouring charge, 0.16 eV (20% of the gap) under the search's, and other members may have such a form uncounted. HSE06's and HISS's rest on an extended curve."}, {"member": "C_Ge–N_Ge", "note": "-2 is never the stable charge. Its own record has further notes. In C_Ge–N_Ge(-2), N has left its site. In C_Ge–N_Ge(-3), N has left its site. HSE06's is not found, as the level stops moving. HISS's rests on an extended curve."}]}]}